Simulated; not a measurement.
{"formula": "RuAl", "space_group": "Pm-3m", "property": "relaxed structure and ground state", "method": {"name": "r²SCAN0", "program": "dft", "in_general": "The crystal is relaxed with density functional theory in a plane-wave PAW code, using r²SCAN0, a hybrid of r²SCAN with a quarter of exact exchange, with spin. DFT starts from a learned potential's guess (PET-MAD or PET-OMat) where that lies near the starting structure, and from the starting structure too where the guess goes far. A few collinear magnetic orders are tried wherever a moment survives, and the relaxation keeps the starting symmetry unless such an order lowers it. All this is at 0 K, for perfectly ordered crystals, without zero-point energy, spin–orbit coupling, a Hubbard U or long-range dispersion forces. Here r²SCAN relaxes each crystal first and searches its magnetic orders. r²SCAN0 then relaxes it again on a coarser k-mesh, and its energy is corrected to the usual mesh by the change that r²SCAN shows between the two. In HSE06, where we tested it, that leaves an error of about 2 meV per atom in an insulator, and up to 20 in a metal. Where both functionals give a crystal no moments and a gap of over 0.15 eV, and r²SCAN shows that the coarser mesh displaces its structure, that is corrected in the same way."}, "notes": ["r²SCAN0 began from r²SCAN's result, and ran on a coarser k-mesh. Its energy is corrected to the usual mesh by the change that r²SCAN shows between the two, which in a metal leaves it uncertain by 5 to 20 meV per atom."], "structure": {"cell": {"a": 2.959}, "sites": [["Ru", "1a", 0, 0, 0], ["Al", "1b", 0.5, 0.5, 0.5]], "relaxed_in": "r²SCAN0", "starting_structure": "a measured one from the Crystallography Open Database", "before_relaxation": {"space_group": "Pm-3m", "cell": {"a": 2.992}, "sites": [["Ru", "1a", 0, 0, 0], ["Al", "1b", 0.5, 0.5, 0.5]]}}, "values": {"volume_Å3_per_atom": 12.96, "density_g_per_cm3": 8.2, "formation_energy_eV_per_atom": -0.925, "band_gap_eV": 0.0, "magnetic_order": "ferromagnetic", "net_spin_moment_μB_per_formula_unit": 0.19, "largest_atomic_spin_moment_μB": 0.21}, "measured": ["Measured at an unlisted temperature: a = 2.992 Å (Acta Metallurgica 41, 863, 1993; COD 1527371). The relaxed volume is 3.3% smaller."], "notes_on_the_results": {"notes": ["Relaxed RuAl: space group Pm-3m, 2 atoms in the primitive cell, 12.96 Å³ per atom, 8.20 g/cm³", "Neighbours: Ru has 8 Al at 2.56 Å and 6 Ru at 2.96 Å. Al has 8 Ru at 2.56 Å and 6 Al at 2.96 Å.", "Formation energy: −0.925 eV per atom, from hcp Ru (space group P6_3/mmc) and fcc Al (space group Fm-3m).", "Magnetism: ferromagnetic, with a net moment of 0.19 μB per formula unit (μ₀M = 0.086 T). The moments within atomic spheres, whose radii are about 0.4 of each atom's shortest bond and so grow with it, are Ru 0.21 μB. r²SCAN gives smaller moments or none. These came from a start with parallel high spins in r²SCAN0, which ended 6 meV per atom below its run from r²SCAN's state, before any atom moved. Opposed spins of that size weren't tried, so they may lie lower.", "The d or f electrons can settle in several states. Started with a U on them, they end 5 meV per atom lower than from the usual start, before r²SCAN0 moves any atom, and that state is given. The U itself isn't in the result. In a metal so small a difference may come from the coarse k-mesh, so the other state may be the lower.", "r²SCAN had relaxed the crystal to 13.26 Å³ per atom.", "Band gap (r²SCAN0): none, so it is a metal."]}, "run_times": {"this_calculation": ["r²SCAN single point, 14 runs: from 1 s (2 atoms, 2,048 k-points, light settings) to 17 s (2 atoms, 8,788 k-points, spin-polarised) on 4 vCPUs, summing to 87 s.", "r²SCAN relaxation, 2 runs (2 atoms): 6 s (3,456 k-points, 4 steps) and 16 s (8,788 k-points, 3 steps) on 4 vCPUs.", "r²SCAN0 single point, 3 runs (2 atoms, 13×13×13 k-mesh): from 30 s to 1.7 min (spin-polarised) on 16 vCPUs (AMD EPYC), summing to 3.3 min.", "r²SCAN0 relaxation, 2 runs (2 atoms, 13×13×13 k-mesh, 4 steps): 1.9 min and 2.4 min (spin-polarised) on 16 vCPUs (AMD EPYC).", "Together these used 2.1 vCPU-hours."]}}